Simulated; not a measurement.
{"material": "amorphous SiO₂/largely crystalline HfO₂ with an oxide layer of 75% Sc and 25% Gd", "family": "dipole layers between amorphous silica and largely crystalline hafnia", "design": {"dopant": "Sc", "codopant": "Gd", "share": 25}, "added_cations_1e14_per_cm2": {"Gd": 1.81, "Sc": 5.44}, "method": "Learned potentials made this structure. NEP89 quenched the two films, and PET-MAD relaxed them, and then, with every mass set to 25 u, melted the middle of the stack at 5000 K, held it at 3200 K for 4.5 ps, cooled it to 1400 K in 9 ps and then to 100 K, and relaxed it. r²SCAN in VASP at 420 eV (PAW, Γ point, dipole correction) then relaxed it for up to 12 steps, towards 0.12 eV/Å. Atoms tagged 0 stayed where the potentials put them, and those tagged 2 moved as one body. A threshold shift is the vacuum step of a blank, which is the same stack with a layer of HfO₂, less this stack's. The learned potential is poor for open 4f shells, so it melted Y in place of Gd, and only the DFT relaxation tells the two apart. There Gd is trivalent, with its 4f electrons held in the core, so their levels are left out of the gap. Our DFT code has no PAW file of Eu, Gd or Yb with 4f in the core, so VASP calculated these cells. The undoped ones are our DFT code's.", "check_against_measurements": "This method missed its check: for six elements, differences between mean shifts were 0.32 V off, where 0.25 was allowed and predicting no change gives 0.44. That supports a large change's direction, and not its size. The other quantities are unchecked. Measured with Gd alone, in other stacks: about −0.35 V from a cap of unknown dose, though +0.11 V without the gate's silicon overlayer (Caraveo-Frescas et al., Applied Physics Letters, 2012). Measured with Sc alone, in other stacks: −0.05 V for a whole film of its oxide, with fixed charge taken out (Adachi et al., ECS Transactions 11(4), 157, 2007).", "limits": "There is no silicon channel, gate metal or fixed charge, and the layer was put at the interface by hand. The potentials have no explicit long-range electrostatics. PET-MAD's energies favour large dipoles more than r²SCAN's do, so it probably exaggerates differences between layers. The slab's free faces can set its gap. The melt's height is fixed by an assumed volume for each oxide, which the added thickness mostly repeats.", "note": "This is one small glass. Its step scatters from glass to glass by 0.6 to 1.2 V, depending on the layer, so only the mean of many is a prediction. A state's shares are of its weight inside VASP's PAW spheres, and another division would give other shares.", "zero_of_the_shifts": "The blank only adds HfO₂ to HfO₂, which should shift nothing, yet its vacuum step lies 0.26 ± 0.05 V from that of the stack with no layer, for an unknown cause. So the zero of these shifts is unsure by about that much, and those from the blank were mostly more negative than the measured ones.", "threshold_shift_of_all_cells_V": {"mean": -0.302, "standard_error": 0.073, "cells": 128, "mean_from_the_stack_with_no_layer": -0.037}, "r2SCAN": {"vacuum_step_hafnia_less_silica_eV": -1.56, "slab_gap_eV": 3.725, "highest_filled_state_shares": {"O": 0.95, "Si": 0.01, "Hf": 0.01, "Sc": 0.01, "Gd": 0.04}, "lowest_empty_state_shares": {"O": 0.6, "Si": 0.39, "Hf": 0.0, "Sc": 0.0, "Gd": 0.01}, "threshold_shift_V": -0.1, "largest_force_left_eV_per_angstrom": 0.516, "dopants": {"Gd": {"effective_coordination_number": 5.61, "oxygen_bond_angstrom": 2.32, "share_of_its_oxygens_on_Si": 0.79, "share_of_its_oxygens_on_Hf": 0.29}, "Sc": {"effective_coordination_number": 5.3, "oxygen_bond_angstrom": 2.115, "share_of_its_oxygens_on_Si": 0.39, "share_of_its_oxygens_on_Hf": 0.74}}, "Si_O_Si_bridges": 39, "oxygens_on_one_Si": 17, "O_O_bonds": 0}, "structure_from_the_learned_potentials": {"cell_angstrom": [10.5, 10.5, 29.0], "elements": "O O O O O O Si O O O O Si O Si O O O O O O Si Si O O O Si O O Si Si O O Si O O O Si Si O O O Si O Si O Si O O O O O Si Si Si O O Si Si O Si O Si O Si O O O Si O O O Si O Hf Hf O O Hf O Hf Hf O O Hf O O Hf O O O O O Hf Hf Hf O O O O O O Hf O Hf O O O Hf O Hf O Hf Hf Hf O O Hf O O O O O O Hf O O O O O O O O Hf O O O Hf Hf O O Hf Hf O O Sc O O Sc O O O Sc O Sc O O O Gd Gd O O O Sc Sc", "tags": "01110010100100101010101110010100001011001011010001100111001001001101110112221122112222222111111122212222122211122111112121111222112112212122211111111111111111111111", "positions_angstrom": [[5.513, 0.102, 5.564], [9.622, 0.895, 10.01], [8.887, 5.607, 14.298], [6.744, 4.849, 12.732], [1.048, 9.253, 6.328], [4.401, 6.578, 8.453], [4.332, 3.196, 9.656], [0.268, 1.223, 5.523], [5.077, 0.019, 12.185], [9.171, 1.807, 7.509], [7.974, 6.078, 5.395], [3.73, 0.796, 11.57], [6.774, 4.021, 6.374], [9.333, 6.546, 8.137], [9.41, 2.731, 12.088], [2.059, 8.61, 8.642], [7.912, 0.571, 12.073], [5.366, 3.629, 8.455], [9.402, 6.63, 9.74], [2.837, 3.448, 9.015], [4.221, 8.115, 8.934], [8.251, 4.642, 6.174], [4.909, 4.081, 10.883], [6.71, 7.005, 14.326], [4.206, 3.984, 13.458], [6.03, 10.327, 8.579], [4.247, 4.987, 6.411], [6.482, 0.16, 10.041], [10.263, 1.562, 8.662], [2.367, 8.614, 11.147], [8.074, 7.434, 7.582], [4.642, 2.486, 6.156], [9.298, 1.867, 5.889], [9.106, 3.44, 5.452], [5.838, 9.152, 15.584], [2.879, 0.58, 6.063], [6.646, 10.201, 11.589], [0.298, 6.544, 10.551], [4.71, 0.629, 8.038], [7.489, 8.835, 5.468], [3.006, 1.591, 12.711], [4.408, 0.924, 6.448], [0.935, 8.039, 10.693], [0.632, 0.329, 13.952], [7.22, 0.104, 7.525], [5.175, 4.688, 12.348], [5.75, 8.758, 8.341], [9.016, 5.047, 7.563], [2.831, 7.26, 6.507], [1.768, 3.829, 11.51], [2.598, 10.199, 11.12], [1.318, 0.357, 6.444], [1.547, 7.996, 7.234], [1.51, 3.893, 9.893], [4.518, 6.16, 12.274], [1.308, 5.538, 9.702], [7.268, 7.373, 6.149], [4.265, 6.544, 6.831], [6.732, 8.665, 11.95], [5.257, 3.793, 6.842], [1.049, 0.831, 7.981], [7.308, 5.451, 14.135], [5.643, 7.14, 6.188], [7.098, 10.354, 5.913], [4.227, 1.713, 10.333], [3.884, 8.192, 10.488], [0.276, 7.023, 7.517], [9.372, 1.199, 11.627], [6.732, 4.459, 15.283], [0.316, 3.02, 9.245], [8.124, 0.929, 5.251], [6.845, 7.853, 15.752], [1.77, 6.895, 19.192], [0.411, 1.883, 23.318], [0.412, 7.138, 23.316], [5.664, 3.036, 23.74], [2.326, 8.392, 16.698], [5.701, 0.843, 16.473], [9.166, 8.287, 23.741], [9.163, 9.723, 22.212], [0.376, 0.47, 19.477], [9.187, 9.982, 20.136], [2.157, 8.285, 23.742], [7.411, 7.139, 23.321], [7.411, 0.634, 21.732], [3.911, 0.633, 21.73], [2.162, 4.472, 22.22], [5.662, 8.287, 23.749], [9.162, 5.845, 23.69], [1.296, 1.917, 18.581], [7.14, 10.316, 17.818], [2.298, 4.504, 20.045], [4.308, 8.275, 16.876], [3.21, 2.505, 14.436], [7.38, 9.451, 19.527], [3.93, 5.038, 17.868], [7.415, 3.36, 21.925], [3.912, 5.885, 21.734], [0.415, 5.876, 21.737], [6.029, 2.703, 17.138], [0.413, 3.35, 21.927], [3.911, 7.136, 23.321], [5.659, 0.596, 23.686], [2.161, 9.721, 22.211], [2.042, 9.984, 19.967], [0.412, 8.6, 21.918], [2.165, 5.843, 23.691], [5.663, 4.476, 22.215], [0.245, 5.96, 12.027], [1.901, 7.644, 14.694], [5.575, 9.882, 20.16], [5.661, 9.724, 22.217], [9.166, 4.474, 22.218], [7.591, 5.687, 19.504], [5.704, 5.109, 19.885], [9.77, 6.579, 18.395], [3.899, 0.219, 19.495], [3.853, 7.492, 14.969], [2.16, 3.032, 23.748], [4.515, 1.236, 15.006], [3.912, 3.359, 21.93], [2.608, 7.813, 12.576], [7.399, 7.579, 19.233], [3.797, 6.076, 19.572], [4.101, 2.046, 19.116], [9.161, 0.593, 23.685], [3.913, 8.607, 21.932], [0.411, 0.626, 21.733], [9.718, 3.644, 15.591], [9.177, 4.595, 20.146], [7.411, 5.886, 21.737], [9.366, 1.637, 17.403], [8.821, 10.341, 16.499], [9.162, 3.035, 23.745], [5.66, 5.845, 23.689], [1.154, 1.818, 14.536], [7.412, 1.89, 23.314], [0.726, 7.903, 17.773], [7.411, 8.607, 21.93], [2.16, 0.591, 23.683], [3.911, 1.886, 23.316], [0.463, 5.299, 19.482], [4.299, 7.774, 18.801], [0.37, 7.023, 16.0], [2.862, 3.301, 18.313], [10.431, 9.73, 17.881], [1.632, 9.582, 14.18], [7.987, 2.88, 16.42], [0.058, 0.404, 12.439], [0.582, 4.388, 17.713], [4.316, 10.215, 17.566], [5.781, 4.752, 17.04], [7.491, 1.11, 15.571], [0.589, 2.56, 16.609], [8.304, 8.301, 16.187], [1.728, 5.56, 14.13], [2.604, 2.974, 16.352], [10.327, 4.186, 13.287], [4.983, 8.122, 13.076], [5.985, 6.905, 16.786], [7.794, 4.798, 17.656], [9.91, 10.493, 14.949], [9.632, 5.508, 16.486], [2.487, 5.562, 12.389]]}, "structure_after_r2SCAN": {"cell_angstrom": [10.5, 10.5, 29.0], "elements": "O O O O O O Si O O O O Si O Si O O O O O O Si Si O O O Si O O Si Si O O Si O O O Si Si O O O Si O Si O Si O O O O O Si Si Si O O Si Si O Si O Si O Si O O O Si O O O Si O Hf Hf O O Hf O Hf Hf O O Hf O O Hf O O O O O Hf Hf Hf O O O O O O Hf O Hf O O O Hf O Hf O Hf Hf Hf O O Hf O O O O O O Hf O O O O O O O O Hf O O O Hf Hf O O Hf Hf O O Sc O O Sc O O O Sc O Sc O O O Gd Gd O O O Sc Sc", "tags": "01110010100100101010101110010100001011001011010001100111001001001101110112221122112222222111111122212222122211122111112121111222112112212122211111111111111111111111", "positions_angstrom": [[5.513, 0.102, 5.564], [9.624, 0.905, 10.029], [8.873, 5.59, 14.376], [6.736, 4.931, 12.748], [1.048, 9.253, 6.328], [4.401, 6.578, 8.453], [4.336, 3.2, 9.65], [0.268, 1.223, 5.523], [5.034, -0.015, 12.12], [9.171, 1.807, 7.509], [7.974, 6.078, 5.395], [3.714, 0.802, 11.515], [6.774, 4.021, 6.374], [9.333, 6.546, 8.137], [9.406, 2.809, 12.005], [2.059, 8.61, 8.642], [7.797, 0.747, 12.068], [5.366, 3.629, 8.455], [9.376, 6.62, 9.74], [2.837, 3.448, 9.015], [4.22, 8.118, 8.932], [8.251, 4.642, 6.174], [4.928, 4.06, 10.89], [6.698, 7.049, 14.34], [4.235, 4.058, 13.467], [6.03, 10.327, 8.579], [4.247, 4.987, 6.411], [6.5, 0.154, 10.029], [10.263, 1.562, 8.662], [2.331, 8.656, 11.119], [8.074, 7.434, 7.582], [4.642, 2.486, 6.156], [9.298, 1.867, 5.889], [9.106, 3.44, 5.452], [5.803, 9.247, 15.558], [2.879, 0.58, 6.063], [6.632, 10.248, 11.585], [0.264, 6.538, 10.559], [4.71, 0.629, 8.038], [7.489, 8.835, 5.468], [3.064, 1.624, 12.674], [4.408, 0.924, 6.448], [0.914, 8.029, 10.686], [0.618, 0.509, 13.987], [7.22, 0.104, 7.525], [5.177, 4.737, 12.323], [5.75, 8.758, 8.341], [9.016, 5.047, 7.563], [2.831, 7.26, 6.507], [1.781, 3.848, 11.512], [2.529, 10.246, 11.082], [1.318, 0.357, 6.444], [1.547, 7.996, 7.234], [1.51, 3.895, 9.896], [4.488, 6.195, 12.197], [1.294, 5.542, 9.713], [7.268, 7.373, 6.149], [4.265, 6.544, 6.831], [6.814, 8.736, 12.014], [5.257, 3.793, 6.842], [1.049, 0.831, 7.981], [7.286, 5.485, 14.182], [5.643, 7.14, 6.188], [7.098, 10.354, 5.913], [4.237, 1.705, 10.29], [3.861, 8.235, 10.486], [0.276, 7.023, 7.517], [9.291, 1.265, 11.62], [6.676, 4.505, 15.314], [0.322, 3.016, 9.244], [8.124, 0.929, 5.251], [6.814, 7.955, 15.731], [1.708, 6.939, 19.173], [0.281, 2.009, 23.263], [0.282, 7.264, 23.261], [5.534, 3.162, 23.685], [2.284, 8.523, 16.694], [5.674, 0.9, 16.439], [9.036, 8.414, 23.686], [9.033, 9.849, 22.158], [0.215, 0.576, 19.398], [9.043, 10.115, 20.113], [2.027, 8.412, 23.688], [7.281, 7.265, 23.266], [7.281, 0.76, 21.677], [3.781, 0.76, 21.675], [2.032, 4.598, 22.165], [5.532, 8.413, 23.694], [9.032, 5.971, 23.635], [1.39, 1.76, 18.382], [7.08, 10.338, 17.803], [2.191, 4.577, 20.018], [4.269, 8.408, 16.872], [3.251, 2.586, 14.36], [7.233, 9.569, 19.561], [3.817, 5.122, 17.798], [7.285, 3.486, 21.87], [3.782, 6.011, 21.68], [0.285, 6.002, 21.682], [5.952, 2.754, 17.156], [0.283, 3.477, 21.872], [3.781, 7.262, 23.266], [5.529, 0.722, 23.632], [2.031, 9.847, 22.156], [1.909, 10.1, 19.959], [0.282, 8.726, 21.863], [2.034, 5.969, 23.636], [5.533, 4.602, 22.16], [0.2, 5.947, 12.03], [1.888, 7.734, 14.688], [5.404, 10.034, 20.11], [5.531, 9.85, 22.162], [9.036, 4.6, 22.164], [7.501, 5.818, 19.468], [5.613, 5.233, 19.797], [9.74, 6.61, 18.308], [3.727, 0.439, 19.458], [3.826, 7.611, 14.973], [2.03, 3.159, 23.693], [4.498, 1.274, 14.978], [3.782, 3.485, 21.875], [2.569, 7.9, 12.577], [7.404, 7.713, 19.233], [3.698, 6.138, 19.511], [3.994, 2.257, 19.122], [9.031, 0.719, 23.63], [3.783, 8.733, 21.877], [0.281, 0.753, 21.678], [9.657, 3.563, 15.655], [9.063, 4.722, 20.115], [7.281, 6.012, 21.682], [9.312, 1.621, 17.716], [8.784, 10.398, 16.6], [9.032, 3.161, 23.69], [5.53, 5.971, 23.634], [1.174, 2.079, 14.243], [7.282, 2.016, 23.259], [0.715, 7.949, 17.756], [7.281, 8.734, 21.875], [2.03, 0.717, 23.628], [3.781, 2.012, 23.261], [0.37, 5.361, 19.462], [4.233, 7.82, 18.751], [0.395, 7.046, 15.991], [2.675, 3.409, 18.194], [10.327, 9.7, 17.931], [1.516, 9.686, 14.195], [7.961, 2.928, 16.669], [-0.18, 0.404, 12.585], [0.566, 4.331, 17.77], [4.278, 10.344, 17.566], [5.704, 4.837, 17.049], [7.536, 1.189, 15.656], [0.54, 2.318, 16.446], [8.3, 8.46, 16.052], [1.764, 5.695, 14.111], [2.515, 2.98, 16.226], [10.354, 4.135, 13.33], [4.976, 8.157, 13.034], [5.986, 7.027, 16.807], [7.739, 4.854, 17.674], [10.226, 11.06, 15.393], [9.692, 5.475, 16.488], [2.445, 5.645, 12.336]]}, "run_times": ["melt and quench of 2 cells with the learned potential PET-MAD, 64 runs (164 atoms): 2,049 to 6,253 s each on 4 vCPUs (AMD EPYC, Intel Xeon).", "r²SCAN relaxation in VASP, 128 runs (164 atoms): 1,185 to 4,456 s each on 16 vCPUs (AMD EPYC, Intel Xeon).", "HSE06 single point in VASP, 4 runs (164 atoms): 1,251 to 1,996 s each on 16 vCPUs (AMD EPYC, Intel Xeon)."]}